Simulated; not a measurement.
{"formula": "MgCo2", "space_group": "P6_3/mmc", "property": "magnetocrystalline anisotropy and orbital moments", "method": {"name": "r²SCAN with spin–orbit coupling, in the projected form, by second variation, summed by tetrahedra, without the spins' canting", "program": "dft", "known_error": "On 20 ferromagnetic metals in our tests, given their measured structures and orders, it had the measured easy direction for 16 and the anisotropy constant within a factor of two for 10, but another order can reverse its sign. r²SCAN has no unique form for spins that can tilt. On 60 random magnets with small cells, in the DFT code but with smearing, older PAW data and coarser k-meshes, the spin–orbit part in its multicollinear form, which we trust less, differed from the projected form's by a median of 21%, and had the other sign for 6."}, "notes": ["The anisotropy is for 0 K, and includes the dipolar energy. We haven't tested the orbital moments against measurements.", "An element's sites are numbered as they come in the structure.", "The remaining notes are on the crystal's structure and ground state.", "r²SCAN puts the magnetic metals Cr, Fe and Co too low in energy beside many of their compounds, so one that has been made can seem unstable, most of all where that element is among its competing phases.", "r²SCAN can give a metal moments that are too large, or that the real one lacks, and can choose the wrong order."], "values": {"anisotropy_constant_MJ_per_m3": -0.22, "anisotropy_energy_meV_per_magnetic_atom": -0.027, "easy_plane_at_right_angles_to": "c", "direction_is_clear_of_the_k_point_error": true, "field_that_turns_it_out_of_the_plane_T": 0.58, "spin_magnetisation_T": 0.96, "orbital_moments_μB": {"spins along c": {"Co1": 0.092, "Co2": 0.089}, "spins along a": {"Co1": 0.087, "Co2": 0.087}}}, "structure": {"cell": {"a": 4.82, "c": 7.868}, "sites": [["Mg", "4f", "1/3", "2/3", 0.0621], ["Co", "2a", 0, 0, 0], ["Co", "6h", 0.8305, 0.661, 0.25]], "relaxed_in": "r²SCAN", "starting_structure": "a calculated one from the Materials Project"}, "ground_state": {"method": "r²SCAN", "program": "dft", "energy_above_hull_meV_per_atom": 24, "magnetic_order": "ferromagnetic"}, "notes_on_the_results": {"notes": ["Spin–orbit coupling is added to the collinear state by second variation. In r²SCAN the spin moments within atomic spheres are Mg −0.10, Co1 1.89, Co2 1.83 μB.", "The spins lie in the plane at right angles to c. Along c they cost 0.0274 meV per magnetic atom more, so K = −0.221 MJ/m³, to within about 0.037 from the k-points and how they are summed.", "In meV per magnetic atom, the energy along a less that along c is made of −0.0186 from spin–orbit coupling in second variation with smearing, −0.0092 from removing the smearing and +0.0004 from the dipolar fields between the atoms (without a sample's shape). Half the change in each element's spin–orbit energy is Mg +0.0005, Co −0.0187. That splits what two elements cause together equally between them, and would add up to the first part if second order were exact.", "Orbital moments are means over a site's atoms, projected on orthogonalised (Löwdin) atomic orbitals, in second variation, and positive where parallel to the atom's spin.", "As a magnet it has no easy axis, and so no magnetic hardness.", "The dipolar part is summed over the spin density of the run without spin–orbit coupling. It leaves out each atom's field on itself, taking an atom to be all the points that lie nearest to it. With touching spheres as the atoms, it would be +0.0005 meV per magnetic atom, in place of +0.0004.", "In its projected form, r²SCAN sees the spin density only along the direction that is being tested, so a tilt of the spins away from that direction has no exchange field. Symmetry lets the spins cant when they lie along some of these directions. The projected form leaves out the energy of that canting, which can exceed the whole anisotropy, and reverse its sign.", "The finest k-mesh has 2,560 points. The directions' energies are summed on it by tetrahedra, which have no smearing but converge more slowly with the k-mesh. The density, the spin and orbital moments and the elements' shares have a Gaussian smearing of 0.1 eV. The PAW data and the cutoff, of 561 eV, are the defaults of the DFT code.", "The remaining notes are on the crystal's structure and ground state.", "Another structure of this formula, in space group P6_3/mmc too but with its atoms arranged differently, lies 5 meV per atom below the crystal."]}, "run_times": {"this_property": ["r²SCAN single point (12 atoms, 320 k-points, spin-polarised): 18 s on 4 vCPUs (Intel Xeon).", "NumPy and SciPy, dipolar sum over the spin density: 5 s on 4 vCPUs (Intel Xeon).", "r²SCAN single point with force-theorem magnetic anisotropy, continued from the converged state (12 atoms, 320 k-points, 2,560-point k-mesh for the non-self-consistent bands, spin-polarised): 2.3 min on 4 vCPUs (Intel Xeon).", "Together these used 11 vCPU-minutes."]}}